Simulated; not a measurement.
{"material": "Ni₂B on ZnO(0001)", "family": "contacts to zinc oxide and gallium oxide", "design": {"semiconductor": "ZnO", "face": "(0001)", "contact": "Ni2B"}, "name": "Ni₂B on ZnO(0001)", "semiconductor": "ZnO", "semiconductor_face": "(0001)", "contact": "Ni2B", "contact_structure": "relaxed from COD 1511265", "contact_space_group": "I4/mcm", "spin": "none, so any magnetic order is left out", "terminating_element": null, "segregated_element": null, "method": "Periodic cells of alternating semiconductor and contact, each with two interfaces and its own orientation of the contact, which takes the strain. The learned potential PET-MAD chose each cell's endings and arrangement. Our DFT code then relaxed all but the semiconductor's middle in r²SCAN (PAW, 480 eV). A barrier joins r²SCAN's Fermi level to the bulk's HSE06 band edges through the electrostatic potential in that middle, with spin–orbit coupling in the valence edge. It is the named face's, and the interface energy is the mean of that face's and the opposite one's. The interface energy is against the bulk semiconductor and the strained contact, whose strain energy is the learned potential's, at the chemical potentials given, and against the pure element for any added atoms. A relaxation has settled once its forces are under 0.12 eV/Å and the next step promises under 0.03 eV, or once they are under 0.35 eV/Å and two steps have gained under 0.03 eV.", "check_against_measurements": {"summary": "This method failed its comparison with measurements on such contacts. Against published electron barriers of 28 contacts on ZnO and β-Ga₂O₃, it was 0.57 eV off (root mean square), and 0.28 eV too low on average. The difference between two contacts was 0.75 eV off, which is worse than the 0.25 eV of predicting none, as it makes barriers vary with the metal far more than measured ones do. Compounds and interface energies are unchecked. That comparison came before the search was made to favour stoichiometric faces, and a rerun of most of its cases was still worse than predicting none. The calculated gaps of ZnO and β-Ga₂O₃ are only 2.50 and 4.19 eV, against a measured 3.35 (as quoted in Allen's thesis, University of Canterbury, 2008) and 4.88 (as quoted by Mock et al., Physical Review B 96, 245205, 2017), so hole barriers are probably too low. So these values are this method's, and aren't known to be a real contact's.", "properties": {}}, "notes": ["on this polar face the barrier is rough, as the potential's slope in the semiconductor's middle is followed in a straight line to the face", "every interface is clean and at 0 K; the search lets the outer 3 to 4 Å of each crystal mix, which for a reactive metal can take up most or all of the contact, as that may be only 11 Å thick", "the search is short and can miss the lowest arrangement, and the barriers have no image lowering or band bending", "the k-mesh is shifted to leave out the zone's centre, so states at a band's very edge aren't sampled; a negative barrier means that the Fermi level lies in the band, and its size is rough", "VASP supplied the band edges' small steps from the k-mesh to the true extrema, and the spin–orbit shift", "the search could add or remove outer atoms, so the element that meets the contact needn't be the one that usually ends this face"], "caution": "Some of these results are doubtful; see the notes after them.", "electron_barrier_eV": -1.17, "hole_barrier_eV": 3.67, "hse06_band_gap_eV": 2.5, "interface_energy_J_per_m2": 0.62, "values_are": "means over the cells", "cells_without_a_result": 0, "barrier_standard_error_eV": 0.22, "barrier_standard_error_is": "from these cells' scatter", "chemical_potentials_against_the_elements_eV": {"Zn": -1.64, "O": -1.64, "Ni": -0.22, "B": -0.43}, "cells": [{"contact_face": "(110)", "contact_strains_percent": [6.5, 1.7], "area_angstrom2": 63.6, "formula": "B35Ni59O64Zn56", "electron_barrier_eV": -1.38, "hole_barrier_eV": 3.88, "interface_energy_J_per_m2": 0.49, "rough_electron_barrier_at_the_opposite_face_eV": 0.7, "depth_of_the_deepest_atom_whose_bonding_differs_from_the_bulks_angstrom": 5.5, "k_mesh": [4, 4, 1], "largest_force_eV_per_angstrom": 0.092, "relaxation_settled": true, "thickest_mixed_layer_angstrom": 0.6, "contact_atoms": 94, "contact_atoms_over_3.6_angstrom_from_the_semiconductors": 58, "structure_from_the_learned_potential": {"lattice_angstrom": [[-1.619, 8.415, 0.0], [-6.478, -5.61, 0.0], [-0.24, 0.799, 35.849]], "species": ["Ni", "Ni", "Ni", "Ni", "B", "B", "B", "B", "B", "B", "B", "B", "Ni", "Ni", "Ni", "Ni", "Ni", "Ni", "Ni", "Ni", "Ni", "Ni", "Ni", "B", "B", "Zn", "O", "O", "O", "O", "O", "O", "O", "Zn", "Zn", "Zn", "Zn", "Zn", "Zn", "O", "O", "O", "O", "O", "O", "O", "Zn", "Zn", "Zn", "Zn", "Zn", "Zn", "Zn", "O", "O", "O", "O", "O", "O", "O", "Zn", "Zn", "Zn", "Zn", "Zn", "Zn", "Zn", "O", "O", "O", "O", "O", "O", "O", "Zn", "Zn", "Zn", "Zn", "Zn", "Zn", "Zn", "O", "O", "O", "O", "O", "O", "O", "Zn", "Zn", "Zn", "Zn", "Zn", "Zn", "Zn", "O", "O", "O", "O", "O", "O", "O", "Zn", "Zn", "Zn", "Zn", "Zn", "Zn", "Zn", "O", "O", "O", "O", "O", "O", "O", "Zn", "Zn", "Zn", "Zn", "Zn", "Zn", "Zn", "Zn", "O", "O", "O", "Zn", "O", "O", "O", "Zn", "Zn", "Zn", "Zn", "Zn", "O", "B", "O", "O", "O", "O", "B", "O", "O", "O", "O", "B", "B", "B", "B", "B", "B", "B", "Ni", "Ni", "Ni", "Ni", "Ni", "Ni", "Ni", "Ni", "Ni", "Ni", "Ni", "Ni", "Ni", "Ni", "Ni", "Ni", "B", "B", "B", "B", "B", "B", "B", "B", "Ni", "Ni", "Ni", "Ni", "Ni", "Ni", "Ni", "Ni", "Ni", "Ni", "Ni", "Ni", "Ni", "Ni", "Ni", "Ni", "B", "B", "B", "B", "B", "B", "B", "B", "Ni", "Ni", "Ni", "Ni", "Ni", "Ni", "Ni", "Ni", "Ni", "Ni", "Ni", "Ni"], "cartesian_positions_angstrom": [[-3.078, 0.23, -14.973], [-6.796, 1.684, -14.959], [-3.923, 4.429, -14.93], [-6.186, -2.566, -14.872], [-0.827, -0.74, -14.539], [-2.248, 5.716, -14.455], [-1.392, 1.907, -14.423], [-5.37, 3.103, -14.398], [-4.913, 0.99, -14.358], [-4.162, -3.266, -14.343], [-1.829, 3.812, -14.349], [-4.554, -1.197, -14.321], [-2.53, -1.831, -13.84], [-3.36, 2.345, -13.814], [-6.589, -0.472, -13.73], [-5.641, -4.661, -13.698], [-1.514, 0.423, -13.123], [-1.572, 6.928, -12.906], [-2.691, 4.74, -12.801], [-4.96, -2.42, -12.739], [-4.239, 0.023, -12.735], [-1.017, 2.856, -12.726], [-5.659, 2.067, -12.66], [-6.305, 0.206, -11.966], [-6.307, -5.371, -11.954], [-1.98, -1.268, -11.396], [-3.258, 5.312, -10.968], [-4.899, 2.667, -10.91], [-3.354, 0.004, -10.926], [-1.53, 2.819, -10.838], [-4.786, -2.723, -10.825], [-6.478, 0.004, -10.631], [-6.209, -5.33, -10.629], [-3.174, 1.856, -10.303], [-4.912, 4.531, -10.261], [-1.719, 4.619, -10.052], [-4.69, -0.987, -9.964], [-6.405, -3.471, -9.982], [-6.367, 1.942, -9.899], [-3.234, 1.882, -8.285], [-4.867, 4.64, -8.263], [-1.625, 4.664, -8.139], [-4.864, -0.935, -8.074], [-6.457, -3.704, -8.079], [-1.629, -0.936, -8.17], [-6.475, 1.86, -8.023], [-3.278, 5.663, -7.578], [-3.17, 0.019, -7.554], [-0.084, -0.015, -7.524], [-4.797, 2.81, -7.502], [-1.657, 2.785, -7.493], [-4.795, -2.834, -7.46], [-6.501, -0.03, -7.441], [-4.844, -2.806, -5.513], [-6.484, -0.004, -5.494], [-3.239, 0.013, -5.564], [-4.846, 2.807, -5.546], [-0.003, 0.008, -5.534], [-1.628, 2.805, -5.538], [-3.248, 5.604, -5.578], [-6.479, -3.74, -4.905], [-1.644, 4.678, -4.903], [-4.842, -0.926, -4.904], [-6.483, 1.884, -4.91], [-1.624, -0.941, -4.921], [-3.239, 1.859, -4.894], [-4.84, 4.672, -4.895], [-6.478, -3.74, -2.929], [-1.619, 4.675, -2.929], [-4.858, -0.935, -2.929], [-6.478, 1.87, -2.929], [-1.619, -0.935, -2.929], [-3.239, 1.87, -2.929], [-4.858, 4.675, -2.929], [-4.858, -2.805, -2.296], [-6.478, 0.0, -2.296], [-3.239, 0.0, -2.296], [-4.858, 2.805, -2.296], [0.0, 0.0, -2.296], [-1.619, 2.805, -2.296], [-3.239, 5.61, -2.296], [-4.858, -2.805, -0.316], [-6.478, 0.0, -0.316], [-3.239, 0.0, -0.316], [-4.858, 2.805, -0.316], [0.0, 0.0, -0.316], [-1.619, 2.805, -0.316], [-3.239, 5.61, -0.316], [-6.478, -3.74, 0.316], [-1.619, 4.675, 0.316], [-4.858, -0.935, 0.316], [-6.478, 1.87, 0.316], [-1.619, -0.935, 0.316], [-3.239, 1.87, 0.316], [-4.858, 4.675, 0.316], [-6.478, -3.74, 2.296], [-1.619, 4.675, 2.296], [-4.858, -0.935, 2.296], [-6.478, 1.87, 2.296], [-1.619, -0.935, 2.296], [-3.239, 1.87, 2.296], [-4.858, 4.675, 2.296], [-4.858, -2.805, 2.929], [-6.478, 0.0, 2.929], [-3.239, 0.0, 2.929], [-4.858, 2.805, 2.929], [0.0, 0.0, 2.929], [-1.619, 2.805, 2.929], [-3.239, 5.61, 2.929], [-4.871, -2.791, 4.922], [-6.493, 0.018, 4.958], [-3.246, 0.032, 4.929], [-4.851, 2.782, 4.936], [0.036, 0.006, 4.923], [-1.614, 2.779, 4.95], [-3.268, 5.601, 5.01], [-6.463, -3.75, 5.554], [-1.623, 4.65, 5.23], [-4.851, -0.925, 5.5], [-6.464, 1.889, 5.587], [-1.609, -0.873, 5.445], [-3.245, 1.883, 5.597], [-4.935, 4.628, 5.507], [-1.507, 2.288, 8.455], [-1.584, -0.92, 7.447], [-3.204, 1.879, 7.587], [-6.368, -3.792, 7.524], [-3.328, 5.642, 7.722], [-4.902, -0.899, 7.485], [-4.923, 4.632, 7.536], [-6.438, 1.841, 7.589], [-4.859, -2.752, 8.101], [-4.792, 2.809, 8.34], [-3.199, -0.018, 8.069], [-6.533, -0.024, 8.127], [0.067, -0.08, 8.239], [-1.787, 4.536, 8.229], [-2.166, 4.408, 9.656], [-3.525, 0.201, 10.013], [-0.877, 0.615, 9.793], [-3.487, 3.719, 9.895], [-4.65, -1.939, 10.027], [-4.641, -0.502, 10.198], [-5.889, 0.177, 10.103], [-2.256, 5.759, 10.162], [-1.18, 3.414, 10.204], [-6.002, 2.626, 10.302], [-6.01, 1.304, 10.99], [-1.086, 0.507, 11.103], [-3.597, 3.265, 11.259], [-1.57, 2.708, 11.4], [-4.56, -2.419, 11.377], [-2.344, 6.31, 11.404], [-5.76, 3.544, 11.398], [-3.047, 1.323, 11.618], [-4.391, 5.088, 11.838], [-7.54, 2.255, 11.908], [-6.436, -1.853, 11.971], [-1.719, -0.899, 12.686], [-4.97, -3.77, 12.816], [-0.86, 1.479, 12.87], [-5.775, 0.62, 12.913], [-4.842, 2.871, 12.954], [-2.477, 3.392, 12.973], [-4.142, -1.381, 13.041], [-1.676, 5.712, 13.157], [-3.292, 1.011, 14.014], [-4.052, 5.249, 14.14], [-6.508, -1.729, 14.191], [-7.314, 2.448, 14.166], [-1.28, 0.332, 14.592], [-4.463, -2.594, 14.65], [-2.032, 4.405, 14.697], [-5.278, 1.705, 14.63], [-2.537, 6.81, 14.617], [-5.685, 3.866, 14.641], [-1.64, 2.42, 14.661], [-4.903, -0.273, 14.618], [-2.831, -1.032, 15.139], [-6.108, -3.863, 15.153], [-3.666, 3.104, 15.193], [-6.819, 0.38, 15.228], [-2.792, 5.484, 16.301], [-6.064, 2.675, 16.35], [-2.037, 1.272, 16.321], [-5.222, -1.533, 16.33], [-2.062, 7.829, 16.362], [-5.262, 4.997, 16.367], [-1.21, 3.591, 16.405], [-4.456, 0.807, 16.361], [-6.839, 0.334, 17.546], [-3.637, 3.141, 17.524], [-6.066, -3.865, 17.52], [-2.864, -1.081, 17.492], [-2.376, 6.584, 18.02], [-5.664, 3.821, 18.054], [-1.591, 2.385, 18.072], [-4.841, -0.384, 18.06], [-2.005, 4.594, 18.038], [-5.26, 1.762, 18.061], [-1.207, 0.409, 18.054], [-4.446, -2.45, 18.052], [-3.993, 5.256, 18.57], [-7.325, 2.436, 18.574], [-3.19, 1.034, 18.563], [-6.456, -1.774, 18.613], [-2.401, 3.4, 19.708], [-5.612, 0.578, 19.768], [-1.6, -0.877, 19.657], [-4.831, -3.625, 19.743], [-1.56, 5.708, 19.772], [-4.818, 2.924, 19.733], [-0.819, 1.49, 19.862], [-4.041, -1.301, 19.762]]}, "structure_relaxed_in_r2scan": {"lattice_angstrom": [[-1.619, 8.415, 0.0], [-6.478, -5.61, 0.0], [-0.235, 0.802, 35.822]], "species": ["Ni", "Ni", "Ni", "Ni", "B", "B", "B", "B", "B", "B", "B", "B", "Ni", "Ni", "Ni", "Ni", "Ni", "Ni", "Ni", "Ni", "Ni", "Ni", "Ni", "B", "B", "Zn", "O", "O", "O", "O", "O", "O", "O", "Zn", "Zn", "Zn", "Zn", "Zn", "Zn", "O", "O", "O", "O", "O", "O", "O", "Zn", "Zn", "Zn", "Zn", "Zn", "Zn", "Zn", "O", "O", "O", "O", "O", "O", "O", "Zn", "Zn", "Zn", "Zn", "Zn", "Zn", "Zn", "O", "O", "O", "O", "O", "O", "O", "Zn", "Zn", "Zn", "Zn", "Zn", "Zn", "Zn", "O", "O", "O", "O", "O", "O", "O", "Zn", "Zn", "Zn", "Zn", "Zn", "Zn", "Zn", "O", "O", "O", "O", "O", "O", "O", "Zn", "Zn", "Zn", "Zn", "Zn", "Zn", "Zn", "O", "O", "O", "O", "O", "O", "O", "Zn", "Zn", "Zn", "Zn", "Zn", "Zn", "Zn", "Zn", "O", "O", "O", "Zn", "O", "O", "O", "Zn", "Zn", "Zn", "Zn", "Zn", "O", "B", "O", "O", "O", "O", "B", "O", "O", "O", "O", "B", "B", "B", "B", "B", "B", "B", "Ni", "Ni", "Ni", "Ni", "Ni", "Ni", "Ni", "Ni", "Ni", "Ni", "Ni", "Ni", "Ni", "Ni", "Ni", "Ni", "B", "B", "B", "B", "B", "B", "B", "B", "Ni", "Ni", "Ni", "Ni", "Ni", "Ni", "Ni", "Ni", "Ni", "Ni", "Ni", "Ni", "Ni", "Ni", "Ni", "Ni", "B", "B", "B", "B", "B", "B", "B", "B", "Ni", "Ni", "Ni", "Ni", "Ni", "Ni", "Ni", "Ni", "Ni", "Ni", "Ni", "Ni"], "cartesian_positions_angstrom": [[-3.033, 0.26, -14.969], [-6.826, 1.676, -14.977], [-3.912, 4.443, -14.939], [-6.208, -2.561, -14.848], [-0.845, -0.734, -14.546], [-2.234, 5.723, -14.466], [-1.411, 1.908, -14.433], [-5.37, 3.093, -14.41], [-4.913, 0.971, -14.378], [-4.165, -3.274, -14.366], [-1.838, 3.816, -14.353], [-4.555, -1.158, -14.342], [-2.54, -1.828, -13.844], [-3.4, 2.369, -13.825], [-6.578, -0.466, -13.714], [-5.627, -4.651, -13.694], [-1.491, 0.432, -13.118], [-1.568, 6.939, -12.918], [-2.665, 4.772, -12.79], [-4.92, -2.404, -12.764], [-4.193, 0.026, -12.759], [-1.056, 2.856, -12.725], [-5.662, 2.036, -12.683], [-6.382, 0.249, -11.948], [-6.256, -5.395, -11.942], [-1.973, -1.276, -11.432], [-3.274, 5.298, -10.944], [-4.901, 2.644, -10.884], [-3.34, -0.009, -10.895], [-1.531, 2.825, -10.818], [-4.798, -2.721, -10.821], [-6.472, -0.005, -10.611], [-6.203, -5.326, -10.613], [-3.17, 1.849, -10.318], [-4.934, 4.516, -10.292], [-1.722, 4.626, -10.052], [-4.7, -0.985, -9.974], [-6.409, -3.475, -9.985], [-6.376, 1.924, -9.89], [-3.232, 1.879, -8.274], [-4.873, 4.635, -8.263], [-1.625, 4.664, -8.128], [-4.862, -0.938, -8.069], [-6.459, -3.705, -8.068], [-1.624, -0.94, -8.13], [-6.476, 1.857, -8.008], [-3.286, 5.649, -7.587], [-3.174, 0.021, -7.561], [-0.076, -0.01, -7.518], [-4.796, 2.81, -7.511], [-1.657, 2.785, -7.499], [-4.793, -2.834, -7.468], [-6.497, -0.034, -7.44], [-4.842, -2.808, -5.51], [-6.483, -0.008, -5.486], [-3.24, 0.012, -5.554], [-4.844, 2.805, -5.543], [-0.001, 0.007, -5.519], [-1.628, 2.804, -5.533], [-3.249, 5.6, -5.57], [-6.478, -3.737, -4.91], [-1.645, 4.676, -4.908], [-4.84, -0.929, -4.908], [-6.479, 1.882, -4.916], [-1.624, -0.944, -4.931], [-3.237, 1.859, -4.899], [-4.84, 4.669, -4.9], [-6.478, -3.74, -2.929], [-1.619, 4.675, -2.929], [-4.858, -0.935, -2.929], [-6.478, 1.87, -2.929], [-1.619, -0.935, -2.929], [-3.239, 1.87, -2.929], [-4.858, 4.675, -2.929], [-4.858, -2.805, -2.296], [-6.478, 0.0, -2.296], [-3.239, 0.0, -2.296], [-4.858, 2.805, -2.296], [0.0, 0.0, -2.296], [-1.619, 2.805, -2.296], [-3.239, 5.61, -2.296], [-4.858, -2.805, -0.316], [-6.478, 0.0, -0.316], [-3.239, 0.0, -0.316], [-4.858, 2.805, -0.316], [0.0, 0.0, -0.316], [-1.619, 2.805, -0.316], [-3.239, 5.61, -0.316], [-6.478, -3.74, 0.316], [-1.619, 4.675, 0.316], [-4.858, -0.935, 0.316], [-6.478, 1.87, 0.316], [-1.619, -0.935, 0.316], [-3.239, 1.87, 0.316], [-4.858, 4.675, 0.316], [-6.478, -3.74, 2.296], [-1.619, 4.675, 2.296], [-4.858, -0.935, 2.296], [-6.478, 1.87, 2.296], [-1.619, -0.935, 2.296], [-3.239, 1.87, 2.296], [-4.858, 4.675, 2.296], [-4.858, -2.805, 2.929], [-6.478, 0.0, 2.929], [-3.239, 0.0, 2.929], [-4.858, 2.805, 2.929], [0.0, 0.0, 2.929], [-1.619, 2.805, 2.929], [-3.239, 5.61, 2.929], [-4.877, -2.788, 4.916], [-6.503, 0.021, 4.95], [-3.251, 0.038, 4.922], [-4.863, 2.788, 4.928], [0.028, 0.013, 4.914], [-1.622, 2.785, 4.943], [-3.276, 5.604, 4.993], [-6.469, -3.742, 5.566], [-1.632, 4.656, 5.253], [-4.857, -0.92, 5.504], [-6.477, 1.895, 5.599], [-1.613, -0.872, 5.457], [-3.256, 1.894, 5.606], [-4.937, 4.633, 5.529], [-1.526, 2.294, 8.456], [-1.599, -0.915, 7.456], [-3.224, 1.888, 7.595], [-6.386, -3.793, 7.54], [-3.352, 5.653, 7.779], [-4.92, -0.902, 7.485], [-4.941, 4.635, 7.557], [-6.459, 1.842, 7.599], [-4.878, -2.75, 8.131], [-4.811, 2.81, 8.355], [-3.218, -0.013, 8.074], [-6.559, -0.026, 8.123], [0.054, -0.08, 8.263], [-1.813, 4.53, 8.25], [-2.174, 4.398, 9.676], [-3.552, 0.215, 10.006], [-0.869, 0.586, 9.834], [-3.497, 3.72, 9.942], [-4.666, -1.923, 10.046], [-4.666, -0.487, 10.191], [-5.911, 0.19, 10.101], [-2.259, 5.755, 10.185], [-1.19, 3.398, 10.198], [-5.966, 2.62, 10.288], [-6.015, 1.312, 10.988], [-1.106, 0.488, 11.14], [-3.565, 3.246, 11.298], [-1.543, 2.723, 11.414], [-4.568, -2.406, 11.394], [-2.419, 6.25, 11.444], [-5.805, 3.498, 11.425], [-3.049, 1.3, 11.652], [-4.355, 5.11, 11.848], [-7.553, 2.236, 11.937], [-6.416, -1.891, 12.036], [-1.719, -0.912, 12.737], [-4.939, -3.768, 12.826], [-0.853, 1.469, 12.888], [-5.742, 0.608, 12.899], [-4.83, 2.865, 12.96], [-2.454, 3.397, 12.989], [-4.117, -1.365, 13.043], [-1.651, 5.713, 13.165], [-3.285, 0.998, 14.031], [-4.022, 5.242, 14.139], [-6.477, -1.729, 14.222], [-7.246, 2.441, 14.171], [-1.261, 0.297, 14.596], [-4.452, -2.565, 14.656], [-2.022, 4.414, 14.712], [-5.253, 1.679, 14.633], [-2.501, 6.787, 14.647], [-5.672, 3.871, 14.65], [-1.632, 2.443, 14.67], [-4.882, -0.289, 14.641], [-2.824, -1.049, 15.135], [-6.107, -3.878, 15.12], [-3.658, 3.098, 15.173], [-6.823, 0.365, 15.225], [-2.792, 5.487, 16.312], [-6.035, 2.676, 16.345], [-2.006, 1.277, 16.315], [-5.218, -1.525, 16.345], [-2.032, 7.835, 16.346], [-5.257, 5.007, 16.349], [-1.197, 3.601, 16.407], [-4.439, 0.802, 16.36], [-6.845, 0.334, 17.542], [-3.619, 3.142, 17.504], [-6.068, -3.857, 17.502], [-2.842, -1.07, 17.484], [-2.377, 6.608, 18.006], [-5.656, 3.841, 18.03], [-1.584, 2.403, 18.058], [-4.832, -0.37, 18.054], [-2.004, 4.582, 18.037], [-5.239, 1.741, 18.046], [-1.192, 0.391, 18.036], [-4.434, -2.443, 18.044], [-4.016, 5.25, 18.553], [-7.296, 2.448, 18.543], [-3.183, 1.041, 18.547], [-6.434, -1.767, 18.613], [-2.408, 3.403, 19.692], [-5.625, 0.576, 19.764], [-1.593, -0.876, 19.639], [-4.831, -3.614, 19.728], [-1.563, 5.704, 19.752], [-4.826, 2.924, 19.696], [-0.796, 1.503, 19.84], [-4.03, -1.284, 19.752]]}}, {"contact_face": "(211)", "contact_strains_percent": [6.4, -2.3], "area_angstrom2": 54.5, "formula": "B29Ni55O55Zn47", "electron_barrier_eV": -1.41, "hole_barrier_eV": 3.91, "interface_energy_J_per_m2": 0.85, "rough_electron_barrier_at_the_opposite_face_eV": 1.6, "depth_of_the_deepest_atom_whose_bonding_differs_from_the_bulks_angstrom": 5.3, "k_mesh": [4, 4, 1], "largest_force_eV_per_angstrom": 0.104, "relaxation_settled": true, "thickest_mixed_layer_angstrom": 0.8, "contact_atoms": 84, "contact_atoms_over_3.6_angstrom_from_the_semiconductors": 49, "structure_from_the_learned_potential": {"lattice_angstrom": [[-3.239, -5.61, 0.0], [6.478, -5.61, 0.0], [1.846, 2.67, 36.061]], "species": ["B", "B", "Ni", "Ni", "Ni", "Ni", "Ni", "Ni", "Ni", "Ni", "B", "B", "B", "B", "Ni", "Ni", "Ni", "Ni", "Ni", "Ni", "Ni", "Ni", "B", "O", "B", "O", "O", "O", "O", "O", "Zn", "Zn", "O", "Zn", "Zn", "Zn", "O", "O", "O", "O", "O", "O", "Zn", "Zn", "Zn", "Zn", "Zn", "Zn", "O", "O", "O", "O", "O", "O", "Zn", "Zn", "Zn", "Zn", "Zn", "Zn", "O", "O", "O", "O", "O", "O", "Zn", "Zn", "Zn", "Zn", "Zn", "Zn", "O", "O", "O", "O", "O", "O", "Zn", "Zn", "Zn", "Zn", "Zn", "Zn", "O", "O", "O", "O", "O", "O", "Zn", "Zn", "Zn", "Zn", "Zn", "Zn", "O", "O", "O", "O", "O", "O", "Zn", "Zn", "Zn", "Zn", "Zn", "Zn", "O", "O", "O", "O", "O", "Zn", "Zn", "Zn", "Zn", "Zn", "O", "Zn", "B", "O", "O", "O", "O", "B", "O", "O", "B", "Ni", "Ni", "Ni", "Ni", "Ni", "B", "Ni", "Ni", "B", "B", "Ni", "B", "Ni", "Ni", "Ni", "Ni", "Ni", "Ni", "Ni", "B", "B", "B", "B", "Ni", "Ni", "Ni", "Ni", "Ni", "Ni", "Ni", "Ni", "B", "B", "B", "B", "Ni", "Ni", "Ni", "Ni", "Ni", "Ni", "Ni", "Ni", "B", "B", "B", "B", "Ni", "Ni", "Ni", "Ni", "Ni", "Ni", "Ni", "Ni", "B", "B"], "cartesian_positions_angstrom": [[0.721, -3.551, -15.34], [3.98, -6.331, -15.366], [-2.286, -5.534, -15.11], [0.882, -8.315, -15.14], [0.285, -5.626, -14.86], [2.473, -4.694, -14.818], [-0.77, -1.824, -14.702], [3.474, -8.359, -14.733], [5.191, -4.824, -14.577], [1.868, -2.002, -14.384], [-1.2, -3.946, -14.33], [2.02, -6.746, -14.32], [3.681, -10.046, -13.485], [0.356, -7.191, -13.478], [0.504, -3.62, -13.369], [3.77, -6.389, -13.354], [3.039, -3.487, -12.846], [-1.002, -5.573, -12.812], [2.04, -8.137, -12.779], [-0.096, -0.562, -12.635], [1.446, -5.659, -12.622], [4.676, -8.608, -12.606], [1.37, -2.047, -12.369], [4.244, -4.887, -12.239], [3.156, -5.312, -11.531], [1.493, -2.46, -11.084], [1.767, -8.286, -10.973], [0.068, -5.538, -10.962], [-0.046, -0.078, -10.746], [-1.611, -2.867, -10.741], [3.115, -9.398, -10.196], [0.088, -3.707, -10.202], [3.132, -5.721, -10.276], [-1.562, -6.329, -10.063], [4.901, -6.655, -9.994], [1.413, -6.741, -9.966], [0.039, -3.715, -8.249], [3.242, -9.364, -8.209], [-1.602, -6.488, -8.159], [1.563, -6.572, -8.066], [4.87, -6.581, -8.066], [3.243, -3.725, -7.987], [3.214, -5.572, -7.569], [1.67, -2.789, -7.542], [1.608, -8.471, -7.487], [-1.617, -2.858, -7.527], [6.463, -5.593, -7.488], [0.011, -5.549, -7.464], [1.637, -8.417, -5.496], [-0.005, -5.589, -5.516], [-1.614, -2.822, -5.555], [3.235, -5.625, -5.537], [1.604, -2.782, -5.54], [0.0, 0.001, -5.528], [3.232, -3.749, -4.945], [-1.62, -6.542, -4.904], [3.244, -9.35, -4.899], [1.626, -6.547, -4.915], [0.01, -3.719, -4.899], [4.843, -6.552, -4.926], [3.239, -3.74, -2.929], [-1.619, -6.545, -2.929], [3.239, -9.35, -2.929], [1.619, -6.545, -2.929], [0.0, -3.74, -2.929], [4.858, -6.545, -2.929], [1.619, -8.415, -2.296], [0.0, -5.61, -2.296], [-1.619, -2.805, -2.296], [3.239, -5.61, -2.296], [1.619, -2.805, -2.296], [0.0, 0.0, -2.296], [1.619, -8.415, -0.316], [0.0, -5.61, -0.316], [-1.619, -2.805, -0.316], [3.239, -5.61, -0.316], [1.619, -2.805, -0.316], [0.0, 0.0, -0.316], [3.239, -3.74, 0.316], [-1.619, -6.545, 0.316], [3.239, -9.35, 0.316], [1.619, -6.545, 0.316], [0.0, -3.74, 0.316], [4.858, -6.545, 0.316], [3.239, -3.74, 2.296], [-1.619, -6.545, 2.296], [3.239, -9.35, 2.296], [1.619, -6.545, 2.296], [0.0, -3.74, 2.296], [4.858, -6.545, 2.296], [1.619, -8.415, 2.929], [0.0, -5.61, 2.929], [-1.619, -2.805, 2.929], [3.239, -5.61, 2.929], [1.619, -2.805, 2.929], [0.0, 0.0, 2.929], [1.613, -8.431, 4.961], [-0.032, -5.648, 4.921], [-1.616, -2.786, 4.997], [3.229, -5.576, 4.915], [1.609, -2.825, 4.918], [0.042, 0.021, 4.964], [3.21, -3.728, 5.571], [-1.615, -6.601, 5.56], [3.233, -9.335, 5.422], [1.619, -6.534, 5.478], [0.026, -3.792, 5.486], [4.854, -6.478, 5.441], [1.634, -6.492, 7.439], [4.875, -6.411, 7.449], [-1.634, -6.719, 7.57], [-0.018, -3.832, 7.486], [3.185, -3.71, 7.575], [-1.479, -2.676, 7.796], [1.538, -2.928, 8.33], [1.425, -8.249, 8.134], [3.239, -5.607, 8.133], [-0.086, -5.683, 8.142], [3.211, -9.226, 7.911], [0.04, -0.141, 8.16], [3.389, -9.248, 9.433], [4.408, -8.197, 9.758], [-2.717, -4.932, 9.824], [0.59, -5.964, 9.947], [2.89, -5.298, 10.081], [1.515, -4.98, 10.174], [2.107, -8.771, 10.045], [1.164, -3.623, 10.22], [4.569, -7.86, 11.112], [4.108, -4.302, 11.354], [0.559, -6.943, 11.681], [3.013, -6.57, 11.598], [-2.476, -4.767, 11.708], [-0.437, -3.504, 11.715], [2.141, -8.331, 11.454], [2.011, -3.216, 12.017], [5.466, -6.323, 12.097], [-0.804, -5.468, 12.344], [0.558, -8.628, 12.922], [4.094, -8.003, 13.092], [-2.533, -6.039, 13.166], [0.878, -5.014, 13.318], [2.306, -9.688, 13.283], [3.473, -5.21, 13.53], [0.25, -2.367, 13.613], [-0.79, -7.046, 13.609], [1.859, -7.189, 13.82], [-1.424, -4.386, 13.941], [2.066, -3.502, 14.002], [5.227, -6.393, 14.06], [3.526, -6.802, 14.941], [0.316, -3.964, 15.029], [-2.754, -5.938, 15.193], [0.525, -8.714, 15.116], [-1.199, -2.315, 15.476], [2.123, -5.122, 15.464], [3.132, -8.89, 15.4], [-0.072, -6.0, 15.533], [4.73, -5.238, 15.755], [1.521, -2.438, 15.817], [-1.57, -4.39, 15.994], [1.737, -7.18, 15.894], [3.182, -10.416, 16.913], [0.009, -7.623, 16.894], [0.161, -3.947, 17.098], [3.417, -6.763, 17.062], [-1.485, -5.966, 17.421], [1.782, -8.772, 17.355], [-0.426, -1.261, 17.415], [2.839, -4.055, 17.409], [-2.083, -3.269, 17.721], [1.184, -6.087, 17.71], [1.347, -2.414, 17.897], [4.622, -5.217, 17.866], [-0.375, -2.836, 18.854], [2.886, -5.645, 18.827], [-0.167, -7.606, 18.985], [3.084, -10.404, 19.02], [1.411, -4.036, 19.293], [4.664, -6.778, 19.321], [-0.779, -4.9, 19.39], [2.474, -7.69, 19.318], [0.831, -1.29, 19.657], [4.081, -4.108, 19.641], [1.023, -6.062, 19.809], [4.308, -8.861, 19.82]]}, "structure_relaxed_in_r2scan": {"lattice_angstrom": [[-3.239, -5.61, 0.0], [6.478, -5.61, 0.0], [1.836, 2.64, 36.065]], "species": ["B", "B", "Ni", "Ni", "Ni", "Ni", "Ni", "Ni", "Ni", "Ni", "B", "B", "B", "B", "Ni", "Ni", "Ni", "Ni", "Ni", "Ni", "Ni", "Ni", "B", "O", "B", "O", "O", "O", "O", "O", "Zn", "Zn", "O", "Zn", "Zn", "Zn", "O", "O", "O", "O", "O", "O", "Zn", "Zn", "Zn", "Zn", "Zn", "Zn", "O", "O", "O", "O", "O", "O", "Zn", "Zn", "Zn", "Zn", "Zn", "Zn", "O", "O", "O", "O", "O", "O", "Zn", "Zn", "Zn", "Zn", "Zn", "Zn", "O", "O", "O", "O", "O", "O", "Zn", "Zn", "Zn", "Zn", "Zn", "Zn", "O", "O", "O", "O", "O", "O", "Zn", "Zn", "Zn", "Zn", "Zn", "Zn", "O", "O", "O", "O", "O", "O", "Zn", "Zn", "Zn", "Zn", "Zn", "Zn", "O", "O", "O", "O", "O", "Zn", "Zn", "Zn", "Zn", "Zn", "O", "Zn", "B", "O", "O", "O", "O", "B", "O", "O", "B", "Ni", "Ni", "Ni", "Ni", "Ni", "B", "Ni", "Ni", "B", "B", "Ni", "B", "Ni", "Ni", "Ni", "Ni", "Ni", "Ni", "Ni", "B", "B", "B", "B", "Ni", "Ni", "Ni", "Ni", "Ni", "Ni", "Ni", "Ni", "B", "B", "B", "B", "Ni", "Ni", "Ni", "Ni", "Ni", "Ni", "Ni", "Ni", "B", "B", "B", "B", "Ni", "Ni", "Ni", "Ni", "Ni", "Ni", "Ni", "Ni", "B", "B"], "cartesian_positions_angstrom": [[0.719, -3.536, -15.361], [3.987, -6.333, -15.375], [-2.276, -5.532, -15.151], [0.888, -8.317, -15.142], [0.297, -5.619, -14.862], [2.485, -4.686, -14.826], [-0.776, -1.834, -14.719], [3.462, -8.358, -14.72], [5.205, -4.828, -14.597], [1.877, -2.009, -14.397], [-1.209, -3.937, -14.355], [2.026, -6.744, -14.341], [3.691, -10.079, -13.518], [0.356, -7.178, -13.5], [0.5, -3.618, -13.392], [3.771, -6.36, -13.367], [3.031, -3.482, -12.849], [-1.025, -5.558, -12.841], [2.004, -8.121, -12.776], [-0.105, -0.575, -12.645], [1.467, -5.663, -12.633], [4.663, -8.643, -12.612], [1.379, -2.117, -12.359], [4.247, -4.867, -12.224], [3.153, -5.291, -11.524], [1.488, -2.443, -11.05], [1.799, -8.274, -10.951], [0.06, -5.531, -10.939], [-0.052, -0.078, -10.745], [-1.616, -2.862, -10.738], [3.128, -9.4, -10.19], [0.091, -3.696, -10.208], [3.147, -5.695, -10.261], [-1.565, -6.318, -10.061], [4.894, -6.652, -10.002], [1.42, -6.711, -9.983], [0.039, -3.716, -8.242], [3.24, -9.371, -8.195], [-1.603, -6.49, -8.147], [1.564, -6.578, -8.063], [4.868, -6.588, -8.062], [3.238, -3.73, -7.952], [3.213, -5.582, -7.576], [1.664, -2.786, -7.541], [1.61, -8.47, -7.491], [-1.616, -2.863, -7.53], [6.46, -5.6, -7.491], [0.015, -5.551, -7.473], [1.638, -8.419, -5.487], [-0.003, -5.591, -5.513], [-1.614, -2.827, -5.549], [3.236, -5.63, -5.528], [1.604, -2.783, -5.528], [-0.0, -0.003, -5.52], [3.232, -3.751, -4.961], [-1.617, -6.541, -4.912], [3.244, -9.353, -4.908], [1.625, -6.549, -4.922], [0.011, -3.722, -4.906], [4.844, -6.556, -4.934], [3.239, -3.74, -2.929], [-1.619, -6.545, -2.929], [3.239, -9.35, -2.929], [1.619, -6.545, -2.929], [0.0, -3.74, -2.929], [4.858, -6.545, -2.929], [1.619, -8.415, -2.296], [0.0, -5.61, -2.296], [-1.619, -2.805, -2.296], [3.239, -5.61, -2.296], [1.619, -2.805, -2.296], [0.0, 0.0, -2.296], [1.619, -8.415, -0.316], [0.0, -5.61, -0.316], [-1.619, -2.805, -0.316], [3.239, -5.61, -0.316], [1.619, -2.805, -0.316], [0.0, 0.0, -0.316], [3.239, -3.74, 0.316], [-1.619, -6.545, 0.316], [3.239, -9.35, 0.316], [1.619, -6.545, 0.316], [0.0, -3.74, 0.316], [4.858, -6.545, 0.316], [3.239, -3.74, 2.296], [-1.619, -6.545, 2.296], [3.239, -9.35, 2.296], [1.619, -6.545, 2.296], [0.0, -3.74, 2.296], [4.858, -6.545, 2.296], [1.619, -8.415, 2.929], [0.0, -5.61, 2.929], [-1.619, -2.805, 2.929], [3.239, -5.61, 2.929], [1.619, -2.805, 2.929], [0.0, 0.0, 2.929], [1.615, -8.426, 4.951], [-0.033, -5.641, 4.91], [-1.619, -2.781, 4.982], [3.225, -5.567, 4.905], [1.61, -2.819, 4.908], [0.044, 0.033, 4.957], [3.212, -3.72, 5.587], [-1.612, -6.595, 5.571], [3.231, -9.325, 5.464], [1.618, -6.527, 5.492], [0.028, -3.785, 5.496], [4.852, -6.469, 5.441], [1.613, -6.464, 7.442], [4.865, -6.392, 7.441], [-1.643, -6.71, 7.575], [-0.02, -3.815, 7.486], [3.184, -3.7, 7.576], [-1.467, -2.654, 7.818], [1.543, -2.916, 8.36], [1.401, -8.21, 8.17], [3.231, -5.601, 8.152], [-0.118, -5.652, 8.179], [3.198, -9.188, 7.888], [0.025, -0.125, 8.161], [3.384, -9.219, 9.415], [4.376, -8.157, 9.74], [-2.68, -4.892, 9.785], [0.592, -5.942, 9.952], [2.9, -5.316, 10.09], [1.532, -4.974, 10.184], [2.084, -8.791, 10.025], [1.2, -3.615, 10.225], [4.6, -7.866, 11.098], [4.15, -4.36, 11.346], [0.574, -6.928, 11.699], [3.041, -6.626, 11.618], [-2.464, -4.815, 11.677], [-0.446, -3.492, 11.748], [2.06, -8.326, 11.443], [2.058, -3.281, 12.058], [5.478, -6.353, 12.088], [-0.794, -5.448, 12.359], [0.64, -8.638, 12.892], [4.122, -7.972, 13.177], [-2.549, -6.02, 13.197], [0.87, -5.025, 13.348], [2.364, -9.779, 13.323], [3.455, -5.178, 13.521], [0.259, -2.37, 13.621], [-0.808, -7.036, 13.592], [1.869, -7.204, 13.824], [-1.429, -4.393, 13.954], [2.051, -3.509, 14.045], [5.238, -6.353, 14.07], [3.531, -6.791, 14.948], [0.307, -3.962, 15.041], [-2.766, -5.927, 15.21], [0.518, -8.713, 15.112], [-1.188, -2.315, 15.479], [2.131, -5.137, 15.478], [3.137, -8.875, 15.42], [-0.063, -6.017, 15.531], [4.713, -5.231, 15.77], [1.519, -2.426, 15.818], [-1.548, -4.389, 16.002], [1.737, -7.195, 15.908], [3.175, -10.41, 16.918], [-0.003, -7.627, 16.897], [0.166, -3.951, 17.097], [3.415, -6.774, 17.07], [-1.488, -5.966, 17.407], [1.771, -8.781, 17.356], [-0.422, -1.265, 17.419], [2.837, -4.064, 17.417], [-2.086, -3.275, 17.719], [1.179, -6.097, 17.702], [1.366, -2.426, 17.892], [4.622, -5.235, 17.87], [-0.376, -2.848, 18.835], [2.867, -5.662, 18.828], [-0.16, -7.617, 18.985], [3.082, -10.42, 19.013], [1.402, -4.046, 19.288], [4.662, -6.801, 19.314], [-0.773, -4.925, 19.385], [2.47, -7.715, 19.317], [0.833, -1.313, 19.635], [4.076, -4.134, 19.643], [1.042, -6.082, 19.798], [4.305, -8.894, 19.81]]}}, {"contact_face": "(112)", "contact_strains_percent": [6.5, 5.2], "area_angstrom2": 63.6, "formula": "B32Ni58O71Zn62", "electron_barrier_eV": -0.72, "hole_barrier_eV": 3.22, "interface_energy_J_per_m2": 0.51, "rough_electron_barrier_at_the_opposite_face_eV": 0.69, "k_mesh": [4, 4, 1], "largest_force_eV_per_angstrom": 0.092, "relaxation_settled": true, "thickest_mixed_layer_angstrom": 0.8, "contact_atoms": 90, "contact_atoms_over_3.6_angstrom_from_the_semiconductors": 51, "structure_from_the_learned_potential": {"lattice_angstrom": [[-1.619, 8.415, 0.0], [-6.478, -5.61, 0.0], [-3.173, -1.319, 38.122]], "species": ["Ni", "Ni", "Ni", "Ni", "B", "B", "Ni", "Ni", "Ni", "B", "B", "Ni", "Ni", "Ni", "Ni", "Ni", "O", "Ni", "B", "Ni", "B", "B", "Zn", "O", "O", "O", "O", "O", "O", "O", "Zn", "Zn", "Zn", "Zn", "Zn", "Zn", "O", "O", "O", "O", "O", "O", "O", "Zn", "Zn", "Zn", "Zn", "Zn", "Zn", "O", "O", "O", "O", "O", "O", "O", "Zn", "Zn", "Zn", "Zn", "Zn", "Zn", "Zn", "O", "O", "O", "O", "O", "O", "O", "Zn", "Zn", "Zn", "Zn", "Zn", "Zn", "Zn", "O", "O", "O", "O", "O", "O", "O", "Zn", "Zn", "Zn", "Zn", "Zn", "Zn", "Zn", "O", "O", "O", "O", "O", "O", "O", "Zn", "Zn", "Zn", "Zn", "Zn", "Zn", "Zn", "O", "O", "O", "O", "O", "O", "O", "Zn", "Zn", "Zn", "Zn", "Zn", "Zn", "Zn", "O", "O", "O", "O", "Zn", "O", "O", "O", "Zn", "Zn", "Zn", "Zn", "Zn", "Zn", "O", "O", "O", "O", "Zn", "O", "O", "Zn", "Zn", "O", "Zn", "Zn", "Zn", "Zn", "B", "O", "O", "O", "O", "O", "O", "O", "B", "B", "B", "B", "Ni", "Ni", "Ni", "Ni", "Ni", "Ni", "Ni", "Ni", "Ni", "Ni", "Ni", "B", "Ni", "B", "B", "B", "Ni", "Ni", "Ni", "Ni", "B", "B", "Ni", "Ni", "Ni", "Ni", "B", "B", "Ni", "Ni", "Ni", "Ni", "B", "B", "Ni", "Ni", "Ni", "Ni", "B", "B", "Ni", "Ni", "Ni", "Ni", "B", "B", "Ni", "Ni", "Ni", "Ni", "B", "B", "Ni", "Ni", "Ni", "Ni", "B", "B", "Ni", "Ni", "Ni", "Ni", "B", "B"], "cartesian_positions_angstrom": [[-2.16, 7.988, -15.072], [-5.375, 5.203, -15.035], [-5.408, 0.146, -14.574], [-2.258, 3.004, -14.492], [-4.116, 3.855, -13.994], [-5.067, -1.799, -13.985], [-6.348, 2.56, -14.0], [-2.876, 5.693, -13.989], [-6.366, -3.793, -13.945], [-1.736, 0.825, -13.896], [-7.425, 0.836, -13.863], [-2.933, -1.002, -13.728], [-7.014, -1.264, -13.48], [-3.85, 1.375, -13.384], [-4.252, -2.918, -12.712], [-2.129, 7.827, -12.697], [-4.65, 3.798, -12.682], [-6.091, 0.79, -12.392], [-3.373, 6.262, -12.214], [-1.83, 2.04, -12.339], [-4.723, 2.562, -11.97], [-3.185, 0.589, -11.856], [-1.583, 4.682, -10.202], [-3.327, 5.783, -10.95], [-4.707, -2.833, -10.837], [-8.119, 2.761, -10.842], [-6.445, 0.064, -10.699], [-3.263, -0.03, -10.71], [-4.926, 2.747, -10.649], [-1.313, 2.974, -10.912], [-6.372, -3.75, -10.249], [-4.935, -1.028, -10.141], [-4.831, 4.625, -10.048], [-1.579, -0.709, -9.942], [-6.575, 1.883, -9.982], [-1.628, 2.787, -7.616], [-6.442, -3.748, -8.254], [-1.633, 4.708, -8.253], [-4.874, -0.962, -8.183], [-4.832, 4.677, -8.138], [-1.63, -0.94, -8.072], [-6.508, 1.895, -8.066], [-3.228, 1.858, -8.011], [-6.486, -0.014, -7.518], [-3.295, 0.04, -7.5], [-4.803, 2.769, -7.506], [-4.863, -2.82, -7.51], [-3.213, 5.59, -7.472], [-6.491, -5.549, -7.447], [-4.859, -2.806, -5.55], [-6.483, -0.002, -5.555], [-3.25, -0.016, -5.512], [-4.867, 2.813, -5.514], [-0.008, 0.009, -5.504], [-1.593, 2.82, -5.588], [-3.232, 5.605, -5.524], [-6.487, -3.721, -4.899], [-1.612, 4.657, -4.903], [-4.867, -0.937, -4.901], [-6.473, 1.866, -4.905], [-1.633, -0.936, -4.898], [-3.218, 1.88, -4.94], [-4.863, 4.671, -4.9], [-6.478, -3.74, -2.929], [-1.619, 4.675, -2.929], [-4.858, -0.935, -2.929], [-6.478, 1.87, -2.929], [-1.619, -0.935, -2.929], [-3.239, 1.87, -2.929], [-4.858, 4.675, -2.929], [-4.858, -2.805, -2.296], [-6.478, 0.0, -2.296], [-3.239, 0.0, -2.296], [-4.858, 2.805, -2.296], [0.0, 0.0, -2.296], [-1.619, 2.805, -2.296], [-3.239, 5.61, -2.296], [-4.858, -2.805, -0.316], [-6.478, 0.0, -0.316], [-3.239, 0.0, -0.316], [-4.858, 2.805, -0.316], [0.0, 0.0, -0.316], [-1.619, 2.805, -0.316], [-3.239, 5.61, -0.316], [-6.478, -3.74, 0.316], [-1.619, 4.675, 0.316], [-4.858, -0.935, 0.316], [-6.478, 1.87, 0.316], [-1.619, -0.935, 0.316], [-3.239, 1.87, 0.316], [-4.858, 4.675, 0.316], [-6.478, -3.74, 2.296], [-1.619, 4.675, 2.296], [-4.858, -0.935, 2.296], [-6.478, 1.87, 2.296], [-1.619, -0.935, 2.296], [-3.239, 1.87, 2.296], [-4.858, 4.675, 2.296], [-4.858, -2.805, 2.929], [-6.478, 0.0, 2.929], [-3.239, 0.0, 2.929], [-4.858, 2.805, 2.929], [0.0, 0.0, 2.929], [-1.619, 2.805, 2.929], [-3.239, 5.61, 2.929], [-4.857, -2.799, 4.946], [-6.465, -0.007, 4.925], [-3.252, -0.004, 4.926], [-4.854, 2.816, 4.925], [0.0, 0.005, 4.923], [-1.618, 2.795, 4.926], [-3.25, 5.603, 4.921], [-6.477, -3.741, 5.517], [-1.621, 4.674, 5.483], [-4.857, -0.934, 5.546], [-6.472, 1.868, 5.489], [-1.625, -0.938, 5.487], [-3.244, 1.865, 5.509], [-4.86, 4.674, 5.534], [-1.621, -0.944, 7.481], [-6.463, 1.866, 7.483], [-1.623, 4.68, 7.476], [-3.25, 1.855, 7.516], [-4.866, -2.806, 8.077], [-6.468, -3.732, 7.549], [-4.85, -0.94, 7.595], [-4.877, 4.676, 7.572], [-4.864, 2.786, 8.104], [-3.224, 5.614, 8.09], [-1.64, 2.822, 8.056], [-8.093, 2.775, 8.05], [-6.509, 0.013, 8.088], [-3.197, -0.004, 8.114], [-3.22, 5.601, 10.068], [-1.657, 2.826, 10.042], [-8.089, 2.754, 10.026], [-4.856, 2.779, 10.121], [-4.733, 4.617, 10.676], [-6.534, 0.045, 10.079], [-3.136, -0.007, 10.143], [-6.655, -3.858, 10.589], [-3.23, 1.868, 10.654], [-4.89, -2.815, 10.5], [-4.858, -0.708, 10.636], [-1.602, 4.68, 10.751], [-6.49, 1.897, 10.743], [-1.55, -0.995, 10.777], [-5.016, -2.714, 12.082], [-5.11, -1.346, 12.438], [-6.102, -3.603, 12.481], [-5.337, 5.083, 12.569], [-2.143, 4.255, 12.576], [-2.402, 7.072, 12.562], [-3.136, 2.036, 12.699], [-6.485, 1.829, 12.726], [-2.358, 3.112, 13.24], [-7.736, 1.593, 13.293], [-5.095, 5.522, 13.875], [-3.356, 1.15, 13.826], [-4.1, -0.71, 13.933], [-7.02, 3.49, 13.92], [-3.448, 6.519, 14.101], [-0.674, 2.381, 14.055], [-5.274, 1.69, 14.378], [-1.742, 4.74, 14.476], [-1.971, 0.291, 14.914], [-4.944, -2.892, 15.226], [-7.612, 1.517, 15.393], [-4.262, 4.46, 15.466], [-2.606, 2.559, 15.483], [-3.924, 0.635, 15.519], [-5.844, -0.393, 15.659], [-7.007, -2.171, 15.661], [-6.218, 3.294, 15.658], [-2.838, 5.982, 15.82], [-3.218, -1.484, 16.111], [-6.609, -4.396, 16.156], [-5.05, 1.966, 16.703], [-1.717, 4.668, 16.811], [-4.639, -0.222, 17.274], [-1.42, 2.58, 17.316], [-2.65, 0.823, 17.273], [-5.878, -2.082, 17.379], [-5.855, 4.467, 17.33], [-2.606, 7.353, 17.327], [-7.122, 2.633, 17.294], [-3.903, 5.448, 17.336], [-3.457, 3.349, 17.823], [-6.698, 0.598, 17.84], [-3.54, -1.621, 18.448], [-6.778, -4.425, 18.5], [-4.686, 4.644, 19.014], [-7.943, 1.854, 19.052], [-2.702, 5.612, 19.027], [-5.952, 2.788, 19.044], [-4.343, 0.913, 19.007], [-1.107, 3.729, 19.057], [-5.582, -0.9, 19.037], [-2.332, 1.888, 19.023], [-1.91, -0.243, 19.585], [-5.123, -3.057, 19.586], [-3.575, 3.191, 20.174], [-6.807, 0.405, 20.196], [-3.165, 1.056, 20.728], [-6.413, -1.749, 20.761], [-1.157, 2.034, 20.764], [-4.414, -0.777, 20.753], [-4.427, 5.781, 20.733], [-7.633, 2.987, 20.78], [-5.636, 3.933, 20.758], [-2.389, 6.75, 20.747], [-1.968, 4.626, 21.248], [-5.198, 1.803, 21.294], [-2.018, -0.379, 21.951], [-5.294, -3.167, 21.924], [-3.224, 5.931, 22.384], [-6.497, 3.121, 22.536], [-7.705, 1.284, 22.508], [-4.43, 4.07, 22.433], [-2.882, 2.162, 22.439], [-6.102, -0.651, 22.508], [-4.085, 0.344, 22.453], [-0.824, 3.158, 22.518]]}, "structure_relaxed_in_r2scan": {"lattice_angstrom": [[-1.619, 8.415, 0.0], [-6.478, -5.61, 0.0], [-3.16, -1.353, 38.128]], "species": ["Ni", "Ni", "Ni", "Ni", "B", "B", "Ni", "Ni", "Ni", "B", "B", "Ni", "Ni", "Ni", "Ni", "Ni", "O", "Ni", "B", "Ni", "B", "B", "Zn", "O", "O", "O", "O", "O", "O", "O", "Zn", "Zn", "Zn", "Zn", "Zn", "Zn", "O", "O", "O", "O", "O", "O", "O", "Zn", "Zn", "Zn", "Zn", "Zn", "Zn", "O", "O", "O", "O", "O", "O", "O", "Zn", "Zn", "Zn", "Zn", "Zn", "Zn", "Zn", "O", "O", "O", "O", "O", "O", "O", "Zn", "Zn", "Zn", "Zn", "Zn", "Zn", "Zn", "O", "O", "O", "O", "O", "O", "O", "Zn", "Zn", "Zn", "Zn", "Zn", "Zn", "Zn", "O", "O", "O", "O", "O", "O", "O", "Zn", "Zn", "Zn", "Zn", "Zn", "Zn", "Zn", "O", "O", "O", "O", "O", "O", "O", "Zn", "Zn", "Zn", "Zn", "Zn", "Zn", "Zn", "O", "O", "O", "O", "Zn", "O", "O", "O", "Zn", "Zn", "Zn", "Zn", "Zn", "Zn", "O", "O", "O", "O", "Zn", "O", "O", "Zn", "Zn", "O", "Zn", "Zn", "Zn", "Zn", "B", "O", "O", "O", "O", "O", "O", "O", "B", "B", "B", "B", "Ni", "Ni", "Ni", "Ni", "Ni", "Ni", "Ni", "Ni", "Ni", "Ni", "Ni", "B", "Ni", "B", "B", "B", "Ni", "Ni", "Ni", "Ni", "B", "B", "Ni", "Ni", "Ni", "Ni", "B", "B", "Ni", "Ni", "Ni", "Ni", "B", "B", "Ni", "Ni", "Ni", "Ni", "B", "B", "Ni", "Ni", "Ni", "Ni", "B", "B", "Ni", "Ni", "Ni", "Ni", "B", "B", "Ni", "Ni", "Ni", "Ni", "B", "B", "Ni", "Ni", "Ni", "Ni", "B", "B"], "cartesian_positions_angstrom": [[-2.172, 7.987, -15.091], [-5.39, 5.194, -15.033], [-5.4, 0.174, -14.592], [-2.273, 3.016, -14.497], [-4.09, 3.895, -13.966], [-5.08, -1.789, -14.032], [-6.351, 2.596, -13.988], [-2.899, 5.716, -13.962], [-6.366, -3.802, -13.98], [-1.738, 0.845, -13.949], [-7.432, 0.872, -13.913], [-3.01, -1.005, -13.847], [-7.001, -1.254, -13.53], [-3.859, 1.392, -13.359], [-4.356, -2.934, -12.732], [-2.134, 7.827, -12.718], [-4.644, 3.81, -12.654], [-6.107, 0.813, -12.417], [-3.186, 6.194, -12.152], [-1.792, 1.987, -12.34], [-4.785, 2.564, -11.973], [-3.162, 0.671, -11.813], [-1.559, 4.652, -10.195], [-3.262, 5.759, -10.886], [-4.713, -2.831, -10.83], [-8.127, 2.753, -10.805], [-6.439, 0.05, -10.709], [-3.267, -0.042, -10.72], [-4.945, 2.743, -10.636], [-1.367, 2.918, -10.848], [-6.372, -3.757, -10.251], [-4.929, -1.023, -10.146], [-4.832, 4.621, -10.068], [-1.595, -0.707, -9.936], [-6.585, 1.861, -9.984], [-1.62, 2.781, -7.624], [-6.436, -3.755, -8.235], [-1.623, 4.699, -8.23], [-4.868, -0.965, -8.178], [-4.828, 4.675, -8.147], [-1.635, -0.942, -8.062], [-6.505, 1.886, -8.06], [-3.227, 1.855, -7.981], [-6.478, -0.019, -7.518], [-3.294, 0.034, -7.494], [-4.808, 2.773, -7.513], [-4.856, -2.823, -7.516], [-3.211, 5.584, -7.478], [-6.49, -5.558, -7.45], [-4.854, -2.809, -5.548], [-6.48, -0.005, -5.546], [-3.25, -0.019, -5.501], [-4.866, 2.813, -5.51], [-0.006, 0.007, -5.498], [-1.591, 2.817, -5.578], [-3.23, 5.602, -5.521], [-6.484, -3.723, -4.904], [-1.611, 4.656, -4.907], [-4.866, -0.941, -4.904], [-6.472, 1.866, -4.91], [-1.63, -0.939, -4.902], [-3.217, 1.88, -4.949], [-4.86, 4.671, -4.904], [-6.478, -3.74, -2.929], [-1.619, 4.675, -2.929], [-4.858, -0.935, -2.929], [-6.478, 1.87, -2.929], [-1.619, -0.935, -2.929], [-3.239, 1.87, -2.929], [-4.858, 4.675, -2.929], [-4.858, -2.805, -2.296], [-6.478, 0.0, -2.296], [-3.239, 0.0, -2.296], [-4.858, 2.805, -2.296], [0.0, 0.0, -2.296], [-1.619, 2.805, -2.296], [-3.239, 5.61, -2.296], [-4.858, -2.805, -0.316], [-6.478, 0.0, -0.316], [-3.239, 0.0, -0.316], [-4.858, 2.805, -0.316], [0.0, 0.0, -0.316], [-1.619, 2.805, -0.316], [-3.239, 5.61, -0.316], [-6.478, -3.74, 0.316], [-1.619, 4.675, 0.316], [-4.858, -0.935, 0.316], [-6.478, 1.87, 0.316], [-1.619, -0.935, 0.316], [-3.239, 1.87, 0.316], [-4.858, 4.675, 0.316], [-6.478, -3.74, 2.296], [-1.619, 4.675, 2.296], [-4.858, -0.935, 2.296], [-6.478, 1.87, 2.296], [-1.619, -0.935, 2.296], [-3.239, 1.87, 2.296], [-4.858, 4.675, 2.296], [-4.858, -2.805, 2.929], [-6.478, 0.0, 2.929], [-3.239, 0.0, 2.929], [-4.858, 2.805, 2.929], [0.0, 0.0, 2.929], [-1.619, 2.805, 2.929], [-3.239, 5.61, 2.929], [-4.856, -2.796, 4.93], [-6.463, -0.007, 4.915], [-3.255, -0.003, 4.917], [-4.852, 2.82, 4.914], [0.002, 0.007, 4.914], [-1.616, 2.794, 4.917], [-3.251, 5.604, 4.911], [-6.47, -3.736, 5.53], [-1.62, 4.676, 5.484], [-4.857, -0.937, 5.564], [-6.469, 1.87, 5.492], [-1.624, -0.935, 5.488], [-3.245, 1.867, 5.516], [-4.865, 4.678, 5.548], [-1.617, -0.942, 7.47], [-6.457, 1.867, 7.474], [-1.622, 4.684, 7.464], [-3.249, 1.858, 7.512], [-4.861, -2.804, 8.152], [-6.458, -3.726, 7.546], [-4.849, -0.944, 7.597], [-4.882, 4.678, 7.566], [-4.865, 2.79, 8.123], [-3.225, 5.616, 8.094], [-1.634, 2.827, 8.059], [-8.086, 2.778, 8.052], [-6.509, 0.015, 8.097], [-3.192, -0.003, 8.124], [-3.21, 5.6, 10.061], [-1.646, 2.839, 10.037], [-8.082, 2.761, 10.019], [-4.853, 2.783, 10.133], [-4.705, 4.618, 10.716], [-6.533, 0.059, 10.081], [-3.122, -0.004, 10.144], [-6.646, -3.851, 10.588], [-3.217, 1.874, 10.66], [-4.872, -2.811, 10.466], [-4.85, -0.693, 10.631], [-1.587, 4.691, 10.774], [-6.493, 1.912, 10.774], [-1.54, -0.995, 10.784], [-5.011, -2.698, 12.089], [-5.112, -1.333, 12.42], [-6.092, -3.591, 12.466], [-5.333, 5.114, 12.57], [-2.184, 4.25, 12.573], [-2.409, 7.081, 12.56], [-3.074, 1.999, 12.678], [-6.503, 1.846, 12.746], [-2.297, 3.081, 13.218], [-7.755, 1.579, 13.316], [-5.076, 5.567, 13.875], [-3.36, 1.174, 13.832], [-4.099, -0.716, 13.967], [-6.99, 3.493, 13.936], [-3.413, 6.527, 14.149], [-0.662, 2.381, 14.071], [-5.256, 1.676, 14.38], [-1.728, 4.736, 14.483], [-1.996, 0.301, 14.926], [-4.942, -2.884, 15.234], [-7.622, 1.51, 15.39], [-4.286, 4.461, 15.469], [-2.651, 2.565, 15.482], [-3.939, 0.596, 15.556], [-5.873, -0.388, 15.675], [-6.998, -2.185, 15.686], [-6.223, 3.303, 15.685], [-2.838, 5.967, 15.864], [-3.203, -1.476, 16.134], [-6.616, -4.39, 16.156], [-5.061, 1.959, 16.712], [-1.715, 4.652, 16.82], [-4.655, -0.212, 17.289], [-1.433, 2.578, 17.321], [-2.652, 0.834, 17.276], [-5.873, -2.068, 17.389], [-5.866, 4.473, 17.342], [-2.596, 7.362, 17.33], [-7.116, 2.629, 17.284], [-3.901, 5.422, 17.339], [-3.466, 3.357, 17.825], [-6.722, 0.613, 17.854], [-3.535, -1.651, 18.457], [-6.774, -4.441, 18.494], [-4.698, 4.65, 19.02], [-7.965, 1.856, 19.066], [-2.705, 5.625, 19.023], [-5.957, 2.798, 19.042], [-4.357, 0.908, 19.006], [-1.113, 3.714, 19.06], [-5.563, -0.903, 19.041], [-2.322, 1.874, 19.023], [-1.931, -0.232, 19.582], [-5.158, -3.034, 19.605], [-3.577, 3.173, 20.168], [-6.806, 0.388, 20.195], [-3.183, 1.054, 20.713], [-6.437, -1.746, 20.773], [-1.154, 2.027, 20.76], [-4.41, -0.781, 20.747], [-4.428, 5.761, 20.735], [-7.645, 2.961, 20.785], [-5.642, 3.923, 20.751], [-2.392, 6.729, 20.757], [-1.979, 4.627, 21.245], [-5.218, 1.812, 21.302], [-2.031, -0.396, 21.93], [-5.293, -3.2, 21.932], [-3.241, 5.926, 22.402], [-6.5, 3.123, 22.532], [-7.714, 1.295, 22.533], [-4.445, 4.06, 22.439], [-2.888, 2.141, 22.415], [-6.111, -0.628, 22.496], [-4.102, 0.323, 22.451], [-0.807, 3.137, 22.492]]}}], "notes_on_the_results": {"known_limit": "This design's search didn't favour stoichiometric faces.", "notes": ["in cells 1, 2 and 3 one or more of the contact's atoms have at least four O neighbours, as in their oxide, which the mixed layer's thickness can miss; the barrier is that of this reacted interface", "in cells 1, 2 and 3 the two interfaces together hold much more O than the semiconductor's formula gives, as the search could add and remove atoms; a real contact with less O to draw on could have another barrier", "the chemical potentials given are in the middle of the range that the two crystals allow; the search could add or remove atoms at those, as if from a reservoir, and the interface energy includes what that gained; had the two crystals been their only source, with pure elements left over, the same cells would give about 2.6 J/m², or less if those elements reacted in turn", "at electron barriers under 0.37 eV the Fermi level is inside r²SCAN's own conduction band, whose electrons may hold the barrier up"]}, "run_times": ["structure search with the learned potential PET-MAD, 3 runs (186 to 223 atoms): 696 to 1,127 s each on 16 vCPUs (AMD EPYC).", "r²SCAN relaxation in our DFT code, 3 runs (186 to 223 atoms): 252 to 486 s each on 16 vCPUs (AMD EPYC, Intel Xeon).", "r²SCAN single point in our DFT code (214 atoms): 1,885 s on 16 vCPUs (AMD EPYC).", "r²SCAN single point in our DFT code, 2 runs (186 to 223 atoms): 432 to 699 s each on 16 vCPUs (Intel Xeon)."]}